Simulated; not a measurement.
{"material": "amorphous Hf₀.₇Ta₀.₃O₁.₃₁N₀.₅₆ on monolayer MoS₂", "family": "amorphous insulators on monolayer channels", "design": {"channel": "MoS2", "host": "Hf", "guest": "Ta", "share": 0.3, "nitrogen": 0.3}, "what": "one cell of amorphous Hf₀.₇Ta₀.₃O₁.₃₁N₀.₅₆", "formula": "Hf26Ta11N21O48", "method": "Quenched from the melt with the learned potential PET-MAD, which also gave the vibrations, and relaxed with its cell in r²SCAN (our DFT code). The gap with vibrations is from one snapshot, so its difference from the gap at rest is noisy. A gap is at Γ. It passes over one filled level for every 20 anions, and up to as many empty ones that are spread over fewer than ten atoms. The optical permittivity is from r²SCAN in VASP.", "check_against_measurements": {"summary": "This method failed its check, against 20 barriers for holes by photoemission on MoS₂ and WS₂ of one or more layers. A change of insulator was 1.31 eV off (root mean square), where 0.5 was allowed and predicting no change gives 1.28. The values were 1.0 eV off, and the worst, one each of TiO₂ and ZnO, 2.5 eV. Three changes of channel on silica were 0.95 eV off, against 0.57. Six conduction edges by internal photoemission were from 0.4 eV too low to 1.4 eV too high. These figures are from before hydrogen was tethered to the anions in the melt. The channel's gap, which the barrier for electrons subtracts, is unchecked, as are the density, the permittivity and the bonds.", "properties": {}}, "caveats": ["By our own rule, a cell is partly crystallised if its cations' strongest Bragg peak is over half a perfect crystal's. Glassy ones have 0.15 to 0.4 of it, and some lie between.", "The hybrid's gaps of these glasses can miss those of real films by about 2 eV either way. Silica's is 9.9 eV against a measured 8.9 (Afanas'ev and Stesmans, 2000)."], "quench_ps": 13.8, "partly_crystallised": false, "density_g_cm3": 9.61, "optical_permittivity_zz": 5.591, "gap_ev": {"r2scan": 2.668, "hse06": 3.423, "dielectric_dependent_pbe0": 3.631, "dielectric_dependent_pbe0_with_vibrations": 3.724}, "cations": {"Hf": {"anions_around": 6.385, "median_bond_angstrom": 2.146}, "Ta": {"anions_around": 6.0, "median_bond_angstrom": 2.021}}, "largest_force_left_ev_angstrom": 0.028, "structure_from_learned_potential": {"lattice_angstrom": [[10.997, 0.0, 0.0], [0.0, 10.997, 0.0], [0.0, 0.0, 10.997]], "sites_fractional": [["O", 0.0585, 0.5614, 0.0493], ["O", 0.1511, 0.7256, 0.8709], ["O", 0.3947, 0.187, 0.1924], ["O", 0.5269, 0.8971, 0.6672], ["O", 0.1919, 0.948, 0.5421], ["O", 0.2245, 0.2454, 0.3694], ["Hf", 0.0407, 0.2598, 0.4064], ["Hf", 0.7053, 0.5464, 0.5311], ["Hf", 0.0603, 0.9271, 0.4139], ["Hf", 0.3945, 0.0991, 0.033], ["Hf", 0.9255, 0.6934, 0.0728], ["Hf", 0.2813, 0.8545, 0.9148], ["Hf", 0.5994, 0.8397, 0.0444], ["N", 0.1343, 0.1527, 0.7476], ["O", 0.297, 0.4392, 0.1776], ["O", 0.3161, 0.2289, 0.9426], ["Hf", 0.041, 0.0718, 0.0944], ["N", 0.4437, 0.0679, 0.499], ["O", 0.3492, 0.4651, 0.4222], ["Hf", 0.6846, 0.3115, 0.3425], ["O", 0.6011, 0.9075, 0.3736], ["O", 0.4934, 0.3226, 0.7603], ["Ta", 0.356, 0.6452, 0.4371], ["Hf", 0.4031, 0.5853, 0.1188], ["O", 0.2869, 0.8386, 0.7284], ["O", 0.8534, 0.0646, 0.1489], ["N", 0.7138, 0.9473, 0.92], ["O", 0.1105, 0.7754, 0.3034], ["O", 0.6291, 0.471, 0.8985], ["Ta", 0.4918, 0.2298, 0.5648], ["Ta", 0.7137, 0.6485, 0.2567], ["Hf", 0.6784, 0.3432, 0.7519], ["O", 0.852, 0.7166, 0.8985], ["Ta", 0.2903, 0.2225, 0.7692], ["O", 0.3403, 0.5528, 0.9462], ["O", 0.4572, 0.9294, 0.9416], ["N", 0.6988, 0.1182, 0.3964], ["O", 0.0313, 0.219, 0.2281], ["Hf", 0.0288, 0.6244, 0.3968], ["O", 0.6356, 0.1548, 0.6804], ["O", 0.261, 0.4105, 0.7861], ["N", 0.9833, 0.8893, 0.7303], ["Ta", 0.9935, 0.0777, 0.6898], ["Hf", 0.0354, 0.3887, 0.1471], ["O", 0.1105, 0.997, 0.2508], ["O", 0.0563, 0.4476, 0.3191], ["N", 0.9846, 0.8695, 0.0378], ["Hf", 0.7047, 0.6405, 0.81], ["N", 0.0092, 0.7701, 0.5204], ["N", 0.7185, 0.7279, 0.6444], ["Hf", 0.5794, 0.8, 0.5172], ["N", 0.6696, 0.3352, 0.5519], ["O", 0.5342, 0.6267, 0.4755], ["Ta", 0.7851, 0.1687, 0.5406], ["N", 0.0956, 0.57, 0.7042], ["O", 0.0854, 0.3658, 0.5535], ["O", 0.3687, 0.9513, 0.2656], ["N", 0.5979, 0.0141, 0.1497], ["N", 0.5012, 0.2705, 0.3822], ["N", 0.3899, 0.0775, 0.7431], ["Hf", 0.7529, 0.9656, 0.2743], ["N", 0.6928, 0.4978, 0.3327], ["N", 0.9342, 0.0786, 0.8952], ["O", 0.8761, 0.9195, 0.3993], ["O", 0.5573, 0.6987, 0.1757], ["O", 0.8011, 0.0103, 0.6275], ["Hf", 0.4997, 0.0693, 0.3178], ["Hf", 0.2396, 0.8611, 0.1955], ["Hf", 0.5722, 0.0186, 0.7978], ["Ta", 0.931, 0.2577, 0.8809], ["N", 0.3338, 0.2901, 0.5984], ["O", 0.3329, 0.6775, 0.2726], ["Hf", 0.2411, 0.4599, 0.5962], ["Ta", 0.8944, 0.9043, 0.8936], ["O", 0.0562, 0.2476, 0.0131], ["Hf", 0.4434, 0.4965, 0.7992], ["O", 0.3658, 0.5811, 0.6618], ["Hf", 0.1534, 0.5426, 0.8827], ["O", 0.7564, 0.5883, 0.08], ["N", 0.2236, 0.9889, 0.0317], ["O", 0.3231, 0.7568, 0.0618], ["Hf", 0.9645, 0.4463, 0.6642], ["O", 0.9016, 0.6504, 0.2529], ["O", 0.6712, 0.2683, 0.1588], ["Hf", 0.7111, 0.1178, 0.036], ["N", 0.1956, 0.6296, 0.4974], ["N", 0.7652, 0.2865, 0.9316], ["O", 0.5931, 0.5263, 0.6901], ["O", 0.5527, 0.1453, 0.9369], ["O", 0.7584, 0.8155, 0.1554], ["O", 0.0102, 0.4148, 0.854], ["O", 0.8655, 0.3967, 0.1259], ["Ta", 0.3483, 0.3283, 0.3017], ["O", 0.8592, 0.293, 0.4217], ["O", 0.8959, 0.5414, 0.5143], ["O", 0.7368, 0.7232, 0.4163], ["Hf", 0.1299, 0.7507, 0.6664], ["Ta", 0.3551, 0.962, 0.6067], ["Hf", 0.8528, 0.84, 0.5779], ["N", 0.8862, 0.2468, 0.7029], ["N", 0.9906, 0.1057, 0.5119], ["O", 0.8009, 0.4902, 0.7304], ["O", 0.3916, 0.8103, 0.4977], ["O", 0.5395, 0.4627, 0.1162], ["O", 0.5735, 0.7125, 0.9098], ["Ta", 0.698, 0.4192, 0.0581]]}, "structure_after_r2scan": {"lattice_angstrom": [[11.149, -0.002, -0.07], [-0.002, 10.939, -0.158], [-0.07, -0.158, 10.902]], "sites_fractional": [["O", 0.0634, 0.5664, 0.0538], ["O", 0.1562, 0.7257, 0.8726], ["O", 0.392, 0.1804, 0.1922], ["O", 0.5219, 0.8927, 0.6709], ["O", 0.2004, 0.9604, 0.5263], ["O", 0.2152, 0.2473, 0.3584], ["Hf", 0.0336, 0.2551, 0.4064], ["Hf", 0.7094, 0.5501, 0.5327], ["Hf", 0.0588, 0.9289, 0.4132], ["Hf", 0.3935, 0.1024, 0.0259], ["Hf", 0.9285, 0.6989, 0.0775], ["Hf", 0.2865, 0.8528, 0.9157], ["Hf", 0.5957, 0.8397, 0.0437], ["N", 0.1373, 0.1496, 0.7483], ["O", 0.2953, 0.4342, 0.1753], ["O", 0.3202, 0.2378, 0.9425], ["Hf", 0.0419, 0.0699, 0.0943], ["N", 0.4531, 0.0658, 0.5028], ["O", 0.345, 0.4619, 0.4235], ["Hf", 0.6813, 0.3119, 0.3461], ["O", 0.6021, 0.9041, 0.3708], ["O", 0.4935, 0.3282, 0.7541], ["Ta", 0.3556, 0.6421, 0.4442], ["Hf", 0.406, 0.5829, 0.1206], ["O", 0.2794, 0.8461, 0.7248], ["O", 0.8498, 0.0618, 0.152], ["N", 0.7107, 0.9437, 0.9179], ["O", 0.1096, 0.7725, 0.3009], ["O", 0.6271, 0.4745, 0.8986], ["Ta", 0.4888, 0.232, 0.5645], ["Ta", 0.7147, 0.6481, 0.2581], ["Hf", 0.6771, 0.3468, 0.7516], ["O", 0.8503, 0.7182, 0.9049], ["Ta", 0.2905, 0.2234, 0.7686], ["O", 0.3427, 0.5541, 0.9467], ["O", 0.4578, 0.9288, 0.9388], ["N", 0.6971, 0.1175, 0.3964], ["O", 0.0174, 0.2205, 0.225], ["Hf", 0.0282, 0.6251, 0.3971], ["O", 0.6342, 0.1576, 0.6789], ["O", 0.2649, 0.413, 0.7825], ["N", 0.9785, 0.8959, 0.7344], ["Ta", 0.9906, 0.086, 0.697], ["Hf", 0.0478, 0.3863, 0.1425], ["O", 0.1104, 0.9978, 0.2518], ["O", 0.0492, 0.4471, 0.3173], ["N", 0.9864, 0.8727, 0.04], ["Hf", 0.7037, 0.6455, 0.8105], ["N", 0.0108, 0.774, 0.523], ["N", 0.7181, 0.7312, 0.6463], ["Hf", 0.5789, 0.8026, 0.5161], ["N", 0.6711, 0.3357, 0.5517], ["O", 0.5359, 0.628, 0.4721], ["Ta", 0.7807, 0.1671, 0.5415], ["N", 0.0968, 0.5667, 0.7061], ["O", 0.0821, 0.3644, 0.5531], ["O", 0.3665, 0.9464, 0.2744], ["N", 0.5983, 0.0123, 0.1498], ["N", 0.4992, 0.2699, 0.3816], ["N", 0.3905, 0.0788, 0.7467], ["Hf", 0.7534, 0.9648, 0.273], ["N", 0.6982, 0.4969, 0.3334], ["N", 0.9258, 0.0863, 0.9078], ["O", 0.8761, 0.9176, 0.3967], ["O", 0.5607, 0.6956, 0.1742], ["O", 0.7924, 0.0084, 0.6265], ["Hf", 0.4986, 0.0642, 0.3167], ["Hf", 0.2392, 0.8598, 0.1974], ["Hf", 0.5738, 0.0206, 0.7948], ["Ta", 0.9244, 0.2697, 0.9015], ["N", 0.3295, 0.2853, 0.5941], ["O", 0.3352, 0.6696, 0.2769], ["Hf", 0.2373, 0.4568, 0.5947], ["Ta", 0.8927, 0.9078, 0.8957], ["O", 0.0726, 0.2431, 0.0126], ["Hf", 0.4459, 0.5038, 0.7959], ["O", 0.3679, 0.581, 0.6547], ["Hf", 0.1563, 0.5425, 0.8854], ["O", 0.7623, 0.5784, 0.0858], ["N", 0.2263, 0.9875, 0.0319], ["O", 0.3313, 0.7584, 0.0658], ["Hf", 0.9625, 0.4437, 0.6685], ["O", 0.8998, 0.6542, 0.2566], ["O", 0.6854, 0.2717, 0.1601], ["Hf", 0.7129, 0.1155, 0.0346], ["N", 0.1945, 0.6319, 0.5014], ["N", 0.7487, 0.2797, 0.9241], ["O", 0.5951, 0.5298, 0.6887], ["O", 0.5523, 0.1433, 0.9402], ["O", 0.7583, 0.8114, 0.1521], ["O", 0.0171, 0.4135, 0.8551], ["O", 0.8873, 0.383, 0.069], ["Ta", 0.3443, 0.3241, 0.2999], ["O", 0.8575, 0.292, 0.427], ["O", 0.8964, 0.5441, 0.5196], ["O", 0.7393, 0.725, 0.421], ["Hf", 0.1283, 0.7467, 0.6691], ["Ta", 0.3542, 0.9639, 0.6037], ["Hf", 0.8509, 0.8404, 0.5744], ["N", 0.8888, 0.2498, 0.7146], ["N", 0.9863, 0.1031, 0.5163], ["O", 0.8018, 0.4938, 0.7367], ["O", 0.3925, 0.8103, 0.4978], ["O", 0.5399, 0.457, 0.1149], ["O", 0.5655, 0.7071, 0.9067], ["Ta", 0.6969, 0.4162, 0.0526]]}, "run_times": ["r²SCAN and HSE06 on the channel in our DFT code, 2 runs (3 to 12 atoms): 8 to 30 s each on 16 vCPUs (AMD EPYC, Intel Xeon).", "melt, quench and vibrations of the glass with PET-MAD, 6 runs (106 atoms): 1,118 to 2,559 s each on 4 vCPUs (AMD EPYC, Intel Xeon).", "r²SCAN relaxation of the glass in our DFT code, 6 runs (106 atoms): 169 to 480 s each on 16 vCPUs (AMD EPYC).", "levels of the glass in our DFT code, once with HSE06 and twice with dielectric-dependent PBE0, 6 runs (106 atoms): 411 to 628 s each on 16 vCPUs (AMD EPYC).", "melt and quench of the film with PET-MAD, 16 runs (126 atoms): 1,849 to 2,715 s each on 4 vCPUs (AMD EPYC).", "relaxation of the sheet on the film with PET-MAD and D3, 16 runs (162 atoms): 341 to 681 s each on 4 vCPUs (AMD EPYC, Intel Xeon).", "r²SCAN+rVV10 relaxation of the stack in our DFT code, 16 runs (162 atoms): 91 to 191 s each on 16 vCPUs (AMD EPYC)."]}